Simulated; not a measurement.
{"fragment": "CH3C(O)2CHC(CH)O", "formula": "C5H5O3", "face": "Ru(10-15)", "about": "Part of a network of reactions for the thermal atomic layer deposition of Ru on itself. The slab was cut from the crystal at rev-vdW-DF2's lattice (a = 2.711, c = 4.276 Å), and is 7.2 Å thick, with its lowest 50% of atoms held. It has narrow (0001) terraces, between steps of both close-packed sorts. In rev-vdW-DF2's tests of this slab with Cl, CO and an adatom, a finer k-mesh than the energies' moved an energy of adsorption by up to 0.01 eV (0.6%), a wider cell (where the site was the same) by 0.01 eV (0.6%), and more held layers by 0.13 eV (7.0%), where the percentages are of those energies' mean size.", "method": "Plane-wave PAW DFT. rev-vdW-DF2 made the structures and vibrations, from starts that learned potentials proposed, and r²SCAN+rVV10, optB88-vdW and RPBE are single points on those structures. optB88-vdW is close kin to rev-vdW-DF2, so their agreement shows little, and RPBE has no dispersion, so it binds large fragments too weakly. A star marks what is adsorbed. Each fragment is alone in its cell on a clean face, where a film that grows is crowded and rough. Energies are electronic, with no zero-point energy unless they say so. The slab is Ru80, with its lowest 40 atoms held, in a cell of 1.35 nm² by 25 Å, with a dipole correction. Its k-mesh is 2×2 shifted for structures and 3×3 for energies, which are extrapolated from a Gaussian smearing of 0.2 eV. Each energy had a search for lower electronic states. rev-vdW-DF2's also tested for a magnet, and the other methods have spin only where it found one. Free molecules and solids were relaxed in rev-vdW-DF2 too, in cells and meshes of their own, and each method has one cutoff for them and the slab. Atoms count as bonded within 1.22 times the sum of their covalent radii plus 0.1 Å, and hollows of different stacking aren't told apart. Wavenumbers are with the slab held still, so by the reduced mass the stretch of a bond to one of its atoms is too low, by up to about half where that atom is much the lighter.", "search": "The learned potential PET-MAD relaxed 112 starts, which were made by docking it at random sites. It then tried 96 changes to the lowest. Another learned potential relaxed 144 more starts. DFT relaxed 5 of the proposed structures.", "known_errors": ["Against 9 binding energies of H, O and small molecules on Ru, Rh and Ir, derived from measurements, the mean absolute error was 0.33 eV (29% of the mean size) in rev-vdW-DF2, 0.49 (43%) in r²SCAN+rVV10, 0.33 (29%) in optB88-vdW and 0.29 (25%) in RPBE. In rev-vdW-DF2, all of them were too strong. RPBE's error is mostly that of NH₃ and two alkanes, which it binds too weakly or not at all. In rev-vdW-DF2, 7 differences between them of over 0.2 eV (0.61 on average) were 25% off, and 100% had the right sign. So rev-vdW-DF2 missed our pass mark (0.2 eV and 25%, with differences under 50% off and 85% right in sign). Trends between faces are barely tested. No measured case had a halogen, a precursor or a large ligand, or was on Mo or a compound.", "A random 75 early fragments were searched again, about three times as hard and from another seed. In rev-vdW-DF2 that found a state over 0.1 eV lower (3% of a mean formation energy) in 6 of them, by at most 0.8 eV. The larger ones among them had had about 50 to 65 starts on PET-MAD, where later ones have 112."], "first_starts_that_became_something_else_on_PET-MAD": {"CH3C(O)CHC(CH)O* + O*": 29, "CH3C(O)OCHC(CH)O*": 3, "cyclo[C(CH3)(O)CH(C(CH)(O))O]*": 2, "cyclo[C(CH3)(O)CHC(O)CHO]*": 2, "others": 8}, "formation_energy_eV": {"reaction": "5 CH4(g) + 3 H2O(g) → CH3C(O)2CHC(CH)O* + 10.5 H2(g)", "rev-vdW-DF2": 4.04, "r²SCAN+rVV10": 4.42, "optB88-vdW": 3.98, "RPBE": 7.14, "range": "3.16 eV, 65% of their mean size (0.44 eV without RPBE)", "signs": "agree"}, "in_rev-vdW-DF2": {"bonded": "C to 2 Ru; O to 2 Ru; C to 1 Ru; O to 1 Ru (×2)", "bonds_to_the_slab_Å": {"C1–Ru(s)": [2.02, 2.17], "O4–Ru(s)": [2.15, 2.16], "C5–Ru(s)": [2.17], "O12–Ru(s)": [2.0], "O13–Ru(s)": [1.93]}, "own_bonds_Å": {"C1–C3": 1.43, "C3–O4": 1.37, "C3–C5": 1.45, "C5–C7": 1.55, "C7–C8": 1.53, "C7–O12": 1.4, "C7–O13": 1.44}, "bader_charge_e": -1.77, "bader_charges_e": {"C1": -0.34, "C3": 0.48, "O4": -1.03, "C5": -0.14, "C7": 0.96, "C8": 0.03, "O12": -0.98, "O13": -0.93}, "work_function_eV": {"clean": 4.87, "with_it": 4.8}, "d_band_centre_of_the_bonded_atoms_when_clean_eV": -1.45, "largest_move_of_a_slab_atom_Å": 0.12, "wavenumbers_cm-1": "113 143 182 208 231 233 285 309 347 351 427 486 517 563 572 593 630 663 751 767 794 865 883 906 1041 1053 1076 1110 1159 1255 1293 1343 1424 1428 2957 2981 3000 3031 3039", "poses_and_their_eV_above_it_on_the_structures_mesh": [["C to 2 Ru; O to 2 Ru; C to 1 Ru; O to 1 Ru (×2)", 0.0], ["C to 3 Ru; H to 1 Ru; C to 2 Ru; O to 1 Ru (×2); C to 1 Ru; O to 3 Ru", 0.04], ["C to 2 Ru; O to 2 Ru (×3); C to 1 Ru", 0.04], ["C to 2 Ru (×2); O to 2 Ru (×3); C to 1 Ru", 0.18], ["C to 2 Ru; O to 1 Ru (×3); C to 1 Ru", 0.21]], "structure_Å": "C1 0.00 0.00 0.69; H2 -0.45 0.84 1.24; C3 -0.66 -1.26 0.86; O4 0.03 -2.42 0.66; C5 -2.04 -1.40 1.32; H6 -2.22 -2.34 1.87; C7 -2.83 -0.21 1.92; C8 -2.53 -0.01 3.40; H9 -3.13 0.82 3.78; H10 -2.78 -0.92 3.97; H11 -1.46 0.22 3.54; O12 -2.59 1.00 1.25; O13 -4.22 -0.56 1.79; Ru(s) -0.54 -0.01 -1.42; Ru(s) 1.81 0.22 -0.18; Ru(s) -0.27 -2.76 -1.44; Ru(s) 2.04 -2.47 -0.14; Ru(s) -2.63 -1.63 -0.76; Ru(s) -2.92 1.06 -0.73; Ru(s) -4.93 -0.55 0.00"}, "run_times": ["a search for a fragment's poses with the learned potential PET-MAD (93 atoms): 815 s on 16 vCPUs (Intel Xeon).", "relaxations with a learned potential, and not DFT (93 atoms): 29 s on one shared H100.", "rev-vdW-DF2 relaxation of a slab, 6 runs (80 to 93 atoms): 45 to 296 s each on 16 vCPUs (AMD EPYC, Intel Xeon).", "rev-vdW-DF2 single point on a slab, with a search for lower electronic states, 4 runs (80 to 93 atoms): 31 to 895 s each on 16 vCPUs (AMD EPYC, Intel Xeon).", "r²SCAN+rVV10 single point on a slab, with a search for lower electronic states, 2 runs (80 to 93 atoms): 170 to 305 s each on 16 vCPUs (AMD EPYC).", "optB88-vdW single point on a slab, with a search for lower electronic states, 2 runs (80 to 93 atoms): 45 to 102 s each on 16 vCPUs (AMD EPYC, Intel Xeon).", "RPBE single point on a slab, with a search for lower electronic states, 2 runs (80 to 93 atoms): 39 to 68 s each on 16 vCPUs (AMD EPYC).", "rev-vdW-DF2 force constants of an adsorbate by finite differences in the DFT code, 3 runs (93 atoms): 852 to 1,009 s each on 16 vCPUs (AMD EPYC, Intel Xeon)."]}